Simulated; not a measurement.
{"formula": "TiTe3O8", "space_group": "Ia-3", "property": "Bader charges", "method": {"name": "r²SCAN, with Bader's analysis of the density", "program": "our DFT code", "known_error": "In our tests on over 100 crystals, our DFT code's and VASP's mean charges of an element differed by 0.01 e in the median, and by about 0.3 e at most, in perchlorates, where our DFT code's match a calculation with all the electrons."}, "notes": ["A Bader charge is not an oxidation state: in a salt it's usually smaller, and in an alloy it also counts how the atoms share the space.", "Our own script averages the atoms' charges, and gives any maximum of the density on a bond between two like atoms of a non-metal or metalloid to those atoms.", "The values leave out spin–orbit coupling.", "The remaining notes are on the crystal's structure and ground state.", "In a wide-gap oxide of Ti, V, Nb, Ta, Mo or W, the gap in r²SCAN is typically 0 to 15% below the measured edge of absorption, by our tests."], "structure": {"cell": {"a": 11.061}, "sites": [["Ti", "8a", 0, 0, 0], ["Te", "24d", 0.2071, 0, 0.25], ["O", "16c", 0.1721, 0.1721, 0.1721], ["O", "48e", 0.061, 0.1334, 0.599]], "relaxed_in": "r²SCAN", "starting_structure": "a measured one from the Crystallography Open Database"}, "values": {"mean_charges_e": {"Ti": 2.42, "Te": 2.45, "O": -1.22}, "mean_basin_volumes_Å3": {"Ti": 6.8, "Te": 17.2, "O": 13.8}}, "ground_state": {"method": "r²SCAN", "program": "our DFT code", "energy_above_hull_meV_per_atom": 0, "magnetic_order": "none"}, "run_times": {"this_property": ["Our DFT code, r²SCAN single point with Bader charges (48 atoms, 4×4×4 k-mesh): 23 s on 16 vCPUs (AMD EPYC)."]}}